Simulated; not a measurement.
{"material": "PtGa₂ on c-BN(001)", "family": "contacts to nitride semiconductors", "design": {"semiconductor": "c-BN", "face": "(001)", "contact": "PtGa2"}, "name": "PtGa₂ on c-BN(001)", "semiconductor": "c-BN", "semiconductor_face": "(001)", "contact": "PtGa2", "contact_structure": "fluorite type", "contact_space_group": "Fm-3m", "spin": "none, so any magnetic order is left out", "terminating_element": null, "segregated_element": null, "method": "Periodic cells of alternating semiconductor and contact, each with two interfaces and its own orientation of the contact, which takes the strain. The learned potential PET-MAD chose each cell's endings and arrangement. Our DFT code then relaxed all but the semiconductor's middle in r²SCAN (PAW, 480 eV). A barrier joins r²SCAN's Fermi level to the bulk's HSE06 band edges through the electrostatic potential in that middle, with spin–orbit coupling in the valence edge. It and the interface energy are means of the cell's two interfaces. The interface energy is against the bulk semiconductor and the strained contact, whose strain energy is the learned potential's, at the chemical potentials given, which are in the middle of any range that is left free, and against the pure element for any added atoms. That with no reservoir has each cell at the potentials that favour it least, of those that the two crystals allow. A relaxation has settled once its forces are under 0.12 eV/Å and the next step promises under 0.03 eV, or once they are under 0.35 eV/Å and two steps have gained under 0.03 eV.", "check_against_measurements": {"summary": "This method failed its comparison with measurements on such contacts. Against published electron barriers of 13 contacts on GaN and AlN, it was 1.16 eV off (root mean square), though studies of n-type and p-type layers differ by more than that among themselves. Within one study, the difference between two contacts was 1.00 eV off, which is worse than the 0.42 eV of predicting none. AlGaN₂, BN, most compounds and interface energies are unchecked. That comparison came before the search was made to favour stoichiometric faces, and a rerun of most of its cases was still worse than predicting none. The calculated gaps of GaN and AlN are 3.15 and 5.61 eV, against a measured 3.43 (Liu et al., MRS Proceedings) and 6.02 (Physical Review B 82, 075208, 2010). So these values are this method's, and aren't known to be a real contact's.", "properties": {}}, "notes": ["with one cell, the barrier is that of the arrangement found, and another search could give a different one", "every interface is clean and at 0 K; the search lets the outer 3 to 4 Å of each crystal mix, which for a reactive metal can take up most or all of the contact, as that may be only 11 Å thick", "the search is short and can miss the lowest arrangement, and the barriers have no image lowering or band bending", "the k-mesh is shifted to leave out the zone's centre, so states at a band's very edge aren't sampled; a negative barrier means that the Fermi level lies in the band, and its size is rough", "VASP supplied the band edges' small steps from the k-mesh to the true extrema, and the spin–orbit shift", "in choosing the cells, any more or less N than a stoichiometric face has was priced at whichever end of the semiconductor's range of chemical potentials favours it least"], "electron_barrier_eV": 3.81, "hole_barrier_eV": 1.97, "hse06_band_gap_eV": 5.78, "interface_energy_J_per_m2": 4.38, "interface_energy_with_no_reservoir_J_per_m2": 4.49, "values_are": "means over the cells", "cells_without_a_result": 0, "barrier_standard_error_eV": 0.27, "barrier_standard_error_is": "from the 0.27 eV by which such a contact's cells usually scatter", "chemical_potentials_against_the_elements_eV": {"B": -1.32, "N": -1.32, "Pt": -0.95, "Ga": -0.47}, "cells": [{"contact_face": "(100)", "contact_strains_percent": [-3.7, -3.7], "area_angstrom2": 32.6, "formula": "B45Ga17N45Pt8", "electron_barrier_eV": 3.81, "hole_barrier_eV": 1.97, "interface_energy_J_per_m2": 4.38, "rough_electron_barriers_at_the_semiconductors_upper_and_lower_faces_from_the_field_in_its_middle_eV": [4.02, 3.6], "k_mesh": [6, 6, 1], "largest_force_eV_per_angstrom": 0.279, "relaxation_settled": true, "thickest_mixed_layer_angstrom": 0.0, "contact_atoms": 25, "contact_atoms_over_3.6_angstrom_from_the_semiconductors": 16, "structure_from_the_learned_potential": {"lattice_angstrom": [[2.555, 5.11, 0.0], [-5.11, 2.555, 0.0], [-1.392, 0.929, 29.53]], "species": ["Ga", "Ga", "Ga", "Ga", "Pt", "Pt", "Ga", "Ga", "B", "B", "B", "N", "N", "N", "N", "N", "B", "B", "B", "B", "B", "N", "N", "N", "N", "N", "B", "B", "B", "B", "B", "N", "N", "N", "N", "N", "B", "B", "B", "B", "B", "N", "N", "N", "N", "N", "B", "B", "B", "B", "B", "N", "N", "N", "N", "N", "B", "B", "B", "B", "B", "N", "N", "N", "N", "N", "B", "B", "B", "B", "B", "N", "N", "N", "N", "N", "B", "B", "B", "B", "B", "N", "N", "N", "N", "N", "B", "B", "B", "B", "B", "N", "N", "N", "N", "N", "B", "B", "Ga", "Ga", "Ga", "Pt", "Pt", "Ga", "Ga", "Ga", "Ga", "Pt", "Pt", "Ga", "Ga", "Ga", "Ga", "Pt", "Pt"], "cartesian_positions_angstrom": [[-2.13, 3.95, -10.734], [-0.834, 6.591, -10.654], [0.489, 2.679, -10.58], [1.758, 5.241, -10.46], [-0.291, 4.71, -9.119], [-3.947, 3.255, -8.88], [-2.464, 5.026, -7.81], [-0.455, 2.498, -7.806], [-2.578, 2.568, -7.203], [-0.04, 5.103, -7.114], [-4.895, 2.614, -7.099], [-2.568, 6.452, -6.388], [-0.007, 6.379, -6.35], [-0.003, 3.907, -6.283], [-2.541, 3.754, -6.269], [-0.004, 1.225, -6.256], [1.272, 3.836, -5.446], [-1.295, 6.388, -5.419], [-3.807, 3.85, -5.41], [-1.282, 3.829, -5.406], [-1.253, 1.269, -5.392], [-3.825, 5.119, -4.517], [-1.291, 5.118, -4.514], [-3.828, 2.549, -4.505], [1.275, 5.109, -4.504], [-1.268, 2.55, -4.508], [-0.001, 5.11, -3.606], [-2.546, 2.553, -3.604], [-2.555, 5.115, -3.606], [0.002, -0.001, -3.604], [0.002, 2.555, -3.608], [0.0, 6.387, -2.71], [-2.555, 3.832, -2.71], [-2.555, 6.387, -2.71], [0.0, 1.278, -2.71], [0.0, 3.832, -2.71], [1.278, 3.832, -1.807], [-1.278, 1.278, -1.807], [-1.278, 3.832, -1.807], [-1.278, 6.387, -1.807], [-3.832, 3.832, -1.807], [1.278, 5.11, -0.903], [-1.278, 2.555, -0.903], [-1.278, 5.11, -0.903], [-3.832, 2.555, -0.903], [-3.832, 5.11, -0.903], [-2.555, 5.11, 0.0], [0.0, 0.0, 0.0], [0.0, 2.555, 0.0], [0.0, 5.11, 0.0], [-2.555, 2.555, 0.0], [-2.555, 6.387, 0.903], [0.0, 1.278, 0.903], [0.0, 3.832, 0.903], [0.0, 6.387, 0.903], [-2.555, 3.832, 0.903], [-1.278, 3.832, 1.807], [-1.278, 6.387, 1.807], [-3.832, 3.832, 1.807], [1.278, 3.832, 1.807], [-1.278, 1.278, 1.807], [-1.278, 5.11, 2.71], [-3.832, 2.555, 2.71], [-3.832, 5.11, 2.71], [1.278, 5.11, 2.71], [-1.278, 2.555, 2.71], [0.002, 2.555, 3.608], [-0.0, 5.114, 3.609], [-2.554, 2.557, 3.61], [-2.554, 5.114, 3.608], [-0.0, 0.003, 3.607], [-2.558, 6.389, 4.503], [0.002, 3.838, 4.504], [0.003, 1.279, 4.504], [-2.554, 3.832, 4.506], [-2.555, 1.28, 4.507], [-3.831, 3.831, 5.402], [-1.283, 6.388, 5.4], [1.277, 3.843, 5.401], [-1.272, 3.837, 5.407], [-1.272, 1.286, 5.403], [1.273, 2.555, 6.292], [-1.282, 5.114, 6.302], [1.279, 5.136, 6.305], [-3.834, 2.551, 6.307], [-1.27, 2.552, 6.316], [-2.56, 5.105, 7.189], [-0.015, 5.15, 7.216], [-2.552, 7.674, 7.205], [0.01, 2.552, 7.216], [-2.541, 2.525, 7.234], [-0.016, 6.383, 8.074], [0.04, 3.827, 8.069], [-2.649, 6.395, 8.066], [-2.573, 3.854, 8.075], [0.117, 1.289, 8.191], [1.248, 3.916, 8.86], [-3.722, 3.681, 8.931], [-1.326, 1.269, 9.577], [-1.462, 6.358, 9.597], [-1.177, 3.984, 9.616], [1.119, 4.268, 10.908], [-2.935, 2.924, 10.947], [-3.507, 4.886, 12.449], [-0.916, 3.583, 12.528], [0.369, 6.139, 12.603], [-2.208, 7.459, 12.645], [-1.628, 5.476, 14.129], [-0.233, 1.737, 14.179], [-2.195, 7.434, 15.726], [-0.929, 3.618, 15.758], [0.341, 6.167, 15.64], [-3.473, 4.892, 15.815], [-2.808, 2.881, 17.334], [0.962, 4.341, 17.319]]}, "structure_relaxed_in_r2scan": {"lattice_angstrom": [[2.555, 5.11, 0.0], [-5.11, 2.555, 0.0], [-1.483, 0.896, 29.568]], "species": ["Ga", "Ga", "Ga", "Ga", "Pt", "Pt", "Ga", "Ga", "B", "B", "B", "N", "N", "N", "N", "N", "B", "B", "B", "B", "B", "N", "N", "N", "N", "N", "B", "B", "B", "B", "B", "N", "N", "N", "N", "N", "B", "B", "B", "B", "B", "N", "N", "N", "N", "N", "B", "B", "B", "B", "B", "N", "N", "N", "N", "N", "B", "B", "B", "B", "B", "N", "N", "N", "N", "N", "B", "B", "B", "B", "B", "N", "N", "N", "N", "N", "B", "B", "B", "B", "B", "N", "N", "N", "N", "N", "B", "B", "B", "B", "B", "N", "N", "N", "N", "N", "B", "B", "Ga", "Ga", "Ga", "Pt", "Pt", "Ga", "Ga", "Ga", "Ga", "Pt", "Pt", "Ga", "Ga", "Ga", "Ga", "Pt", "Pt"], "cartesian_positions_angstrom": [[-2.149, 4.005, -10.716], [-0.825, 6.66, -10.708], [0.558, 2.702, -10.601], [1.786, 5.26, -10.574], [-0.222, 4.757, -9.158], [-3.965, 3.29, -8.92], [-2.432, 5.036, -7.796], [-0.392, 2.513, -7.78], [-2.571, 2.564, -7.192], [-0.088, 5.104, -7.114], [-4.859, 2.597, -7.086], [-2.566, 6.446, -6.382], [-0.004, 6.373, -6.356], [-0.006, 3.901, -6.303], [-2.544, 3.76, -6.278], [-0.008, 1.218, -6.272], [1.267, 3.845, -5.45], [-1.298, 6.374, -5.415], [-3.812, 3.848, -5.416], [-1.284, 3.816, -5.411], [-1.259, 1.251, -5.401], [-3.827, 5.12, -4.53], [-1.291, 5.106, -4.52], [-3.83, 2.54, -4.509], [1.27, 5.105, -4.498], [-1.267, 2.537, -4.512], [-0.009, 5.108, -3.61], [-2.55, 2.551, -3.612], [-2.558, 5.115, -3.619], [0.002, -0.003, -3.608], [0.005, 2.555, -3.618], [0.0, 6.387, -2.71], [-2.555, 3.832, -2.71], [-2.555, 6.387, -2.71], [0.0, 1.278, -2.71], [0.0, 3.832, -2.71], [1.278, 3.832, -1.807], [-1.278, 1.278, -1.807], [-1.278, 3.832, -1.807], [-1.278, 6.387, -1.807], [-3.832, 3.832, -1.807], [1.278, 5.11, -0.903], [-1.278, 2.555, -0.903], [-1.278, 5.11, -0.903], [-3.832, 2.555, -0.903], [-3.832, 5.11, -0.903], [-2.555, 5.11, 0.0], [0.0, 0.0, 0.0], [0.0, 2.555, 0.0], [0.0, 5.11, 0.0], [-2.555, 2.555, 0.0], [-2.555, 6.387, 0.903], [0.0, 1.278, 0.903], [0.0, 3.832, 0.903], [0.0, 6.387, 0.903], [-2.555, 3.832, 0.903], [-1.278, 3.832, 1.807], [-1.278, 6.387, 1.807], [-3.832, 3.832, 1.807], [1.278, 3.832, 1.807], [-1.278, 1.278, 1.807], [-1.278, 5.11, 2.71], [-3.832, 2.555, 2.71], [-3.832, 5.11, 2.71], [1.278, 5.11, 2.71], [-1.278, 2.555, 2.71], [-0.0, 2.552, 3.612], [-0.0, 5.115, 3.616], [-2.554, 2.553, 3.613], [-2.552, 5.108, 3.614], [0.0, 0.001, 3.609], [-2.555, 6.389, 4.513], [-0.004, 3.835, 4.514], [0.004, 1.275, 4.512], [-2.55, 3.826, 4.519], [-2.549, 1.282, 4.52], [-3.83, 3.83, 5.415], [-1.277, 6.388, 5.418], [1.275, 3.84, 5.41], [-1.273, 3.832, 5.434], [-1.269, 1.288, 5.424], [1.275, 2.555, 6.295], [-1.285, 5.114, 6.318], [1.283, 5.128, 6.311], [-3.831, 2.553, 6.317], [-1.263, 2.552, 6.341], [-2.572, 5.113, 7.203], [-0.011, 5.146, 7.229], [-2.55, 7.671, 7.211], [0.026, 2.556, 7.233], [-2.538, 2.525, 7.255], [-0.006, 6.38, 8.098], [0.048, 3.826, 8.085], [-2.658, 6.398, 8.086], [-2.582, 3.862, 8.101], [0.118, 1.282, 8.189], [1.248, 3.938, 8.872], [-3.742, 3.662, 8.924], [-1.284, 1.253, 9.577], [-1.405, 6.377, 9.554], [-1.203, 3.948, 9.582], [1.085, 4.234, 10.938], [-2.955, 2.968, 10.999], [-3.561, 4.92, 12.571], [-0.956, 3.599, 12.596], [0.344, 6.157, 12.608], [-2.228, 7.467, 12.652], [-1.594, 5.513, 14.146], [-0.319, 1.7, 14.177], [-2.226, 7.443, 15.767], [-0.952, 3.602, 15.742], [0.315, 6.198, 15.757], [-3.514, 4.9, 15.763], [-2.838, 2.987, 17.399], [0.933, 4.28, 17.324]]}}], "notes_on_the_results": {"notes": ["the search could add or remove atoms at the chemical potentials given, as if from a reservoir, and the interface energy includes what that gained; had the two crystals been their only source, with pure elements left over, the same cells would give 4.49 J/m², or less if those elements reacted in turn"]}, "run_times": ["structure search with the learned potential PET-MAD (115 atoms): 683 s on 16 vCPUs (AMD EPYC).", "r²SCAN relaxation in our DFT code (115 atoms): 156 s on 16 vCPUs (Intel Xeon).", "r²SCAN single point in our DFT code (115 atoms): 349 s on 16 vCPUs (Intel Xeon)."]}